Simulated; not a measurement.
{"formula": "ErAs", "space_group": "Fm-3m", "property": "optical response and colour of a metal", "method": {"name": "r²SCAN", "program": "our DFT code", "known_error": "In our tests on 21 metals, its reflectance near 633 nm missed the measured one by 4 percentage points in the median, but by 19 to 28 in copper, TiN and AuAl₂, and in an earlier test by 38 in VN."}, "notes": ["The spectrum is that of independent particles, without local fields or spin–orbit coupling. The free electrons' damping isn't calculated, but taken as 0.1 eV. The transitions between bands are smeared by 0.1 eV, and their lifetimes, which would smooth peaks and dips, are left out.", "A reflectance is a flat surface's at normal incidence, and the colour is that of its mirror reflection in daylight. They and ε are means over polarisations. The film is free-standing and has that mean ε, and the sunlight is AM1.5G. The sphere is far smaller than the wavelength, and a value for a range is a mean over photon energy.", "The 4f electrons of Er are held in the core, so every transition from or to them is missing.", "The lowest plasmon is taken as the first energy at which ε₁ rises through zero with an ε₂ under 2, or under 5 if that zero is sharp. The strongest peak of energy loss can lie far higher. Over 8 eV ε₁ often grazes zero, so the plasmon can be many eV wide, and another zero could have counted. Its energy hasn't been tested against measurement.", "The remaining notes are on the crystal's structure and ground state.", "Er is calculated as trivalent, with its 4f electrons held in the core, so their moment and levels are left out. Its PAW file is pslibrary's, regenerated with an added f projector that was set by agreement with VASP."], "values": {"unscreened_plasma_energy_of_free_electrons_eV": 2.03, "lowest_plasmon_eV": 11.52, "interband_onset_eV": null, "reflectance_percent": {"450 nm": 35, "550 nm": 36, "633 nm": 38, "650 nm": 38}, "permittivity_at_633_nm": {"ε1": 8.2, "ε2": 11}, "interband_ε2": {"0.5 eV": 1.9, "0.75 eV": 0.36, "1 eV": 4.6, "1.25 eV": 10, "1.5 eV": 13, "2 eV": 11, "3 eV": 9.4, "5 eV": 9.8}, "colour_CIELAB": {"L*": 66, "a*": 2, "b*": 1, "C*": 2}, "sunlight_absorbed_by_an_opaque_piece_percent": 63, "daylight_through_a_10_nm_film_percent": 40, "absorption_of_a_small_sphere_in_water_um2_per_um3": {"400 to 700 nm": 12, "700 to 1350 nm": 3.8}, "mean_interband_ε2_from_800_to_2500_nm": 5.8}, "structure": {"cell": {"a": 5.746}, "sites": [["Er", "4a", 0, 0, 0], ["As", "4b", 0.5, 0.5, 0.5]], "relaxed_in": "r²SCAN", "starting_structure": "a measured one from the Crystallography Open Database"}, "ground_state": {"method": "r²SCAN", "program": "our DFT code", "energy_above_hull_meV_per_atom": 0, "magnetic_order_without_4f_moments": "none"}, "notes_on_the_results": {"notes": ["The mean ε₁ first rises through zero at 0.54 eV, but with an ε₂ of 4.0 that is too damped to count as a plasmon. With such a loss a zero counts only if its width is under a fifth of its energy, and this one's width is 0.13 eV, which depends on the assumed damping. The lowest zero that is sharp, or has little loss, is the plasmon at 11.52 eV.", "Up to 8 eV, the mean ε₂ of the transitions between bands has local peaks of 13 at 1.6 eV and 10 at 5.7 eV. It is already over 1 at 0.3 eV, the lowest energy that is looked at, so no onset is given. But it falls under 1 higher up. Counting only energies below 5 eV, it stays there longest from 0.59 eV, and that stretch ends at 0.86 eV. A clear window, in which it stays under 1 just above the plasmon, is looked for only where the plasmon lies under 5 eV.", "Between 0.5 and 5 eV, a small sphere of it in water absorbs with its most prominent peak at 0.51 eV, where its cross-section for each volume is 10 μm² per μm³ and ε is −1.9 + 4.7i. By 5 eV that cross-section has risen further, to 38. The sphere's plasmon needs ε₁ near −3.5 and a small ε₂."]}, "run_times": {"this_property": ["Our DFT code, r²SCAN single point with independent-particle optics (2 atoms, 11×11×11 k-mesh, 20 empty bands): 15 s on 4 vCPUs (AMD EPYC)."]}}